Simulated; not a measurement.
{"formula": "CaPo", "space_group": "Fm-3m", "property": "lattice thermal conductivity", "of": {"temperature_K": 600}, "method": {"name": "the phonons' Boltzmann equation with three-phonon, four-phonon and isotope scattering, and wave-like tunnelling between branches, on forces from r²SCAN+rVV10", "program": "The DFT code, phono3py 4.13 and FourPhonon 1.3, with our own scripts for the force constants", "known_error": "In our test of r²SCAN near 300 K on 7 crystals with such strongly damped phonons, it was typically a factor of 1.4 from the measured value, and mostly too low."}, "notes": ["The conductivity is a mean over directions, for the perfect lattice as it is at 0 K, whether or not that survives to this temperature.", "The force constants were fitted to the forces in 72 randomly displaced supercells, with Born charges found by perturbation theory with r²SCAN.", "The strongest bonds set the cubic forces' share, which says little of a loosely held atom.", "The carriers' medians are weighted by the heat that each mode carries, and that of the free path needn't be the product of the other two. These medians follow whichever modes still carry the heat, so more scattering can raise them.", "Branches are counted from the lowest at each wavevector.", "The phonons' mesh has 9,261 wavevectors, and a listed mode's share of the heat is that of all its equivalent wavevectors together. The modes nearest Γ also stand for the longer waves that the mesh misses, so their shares, and those of the lowest frequencies, depend on the mesh. The four-phonon rates are sampled at random, so the lifetime and share of a mode that is scattered mostly that way can be far off.", "Tunnelling between branches is in the conductivity, and is left out of the shares of the heat and of the medians.", "The grains' walls are taken to scatter every phonon.", "Po is taken as one isotope, and the defects that radioactive decay leaves in a real crystal, which lower its conductivity, are left out.", "Wavevectors q are in the reciprocal axes of the conventional cell.", "The vibrations are calculated without spin–orbit coupling, which can shift them with such heavy atoms.", "The remaining notes are on the crystal's structure and ground state.", "Nearly all the compounds of Po from which the hull is built are copies of like elements' compounds, so a missing competing phase is likelier than usual.", "Without spin–orbit coupling, the gap in r²SCAN+rVV10 of a compound of Pb, Bi or Po can be far wider than the real one, as it is in PbTe and Bi₂Te₃.", "With spin–orbit coupling a gap in r²SCAN+rVV10 is usually too narrow, so it needn't be nearer the real one than the gap without."], "caution": "Some of these results are doubtful; see the notes after them.", "values": {"conductivity_W_per_m_K": 4.0, "isotopically_pure_conductivity_W_per_m_K": 4.0, "conductivity_in_100_nm_grains_W_per_m_K": 2.7, "frequency_below_which_heat_is_carried_in_100_nm_grains_cm-1": {"50%": 50, "90%": 70}, "percent_of_heat_by_the_lowest_three_branches_in_100_nm_grains": 96, "lattice_thermal_diffusivity_mm2_per_s": 3.4, "isochoric_heat_capacity_MJ_per_m3_K": 1.2, "heat_carriers": {"median_free_path_nm": 23, "median_speed_km_per_s": 1.6, "median_lifetime_ps": 14, "percent_of_heat_capacity_that_carries_half_the_heat": 5.0}, "frequency_below_which_heat_is_carried_cm-1": {"50%": 43, "90%": 67}, "percent_of_heat_by_frequency_cm-1": {"0 to 10": 7, "10 to 20": 14, "20 to 30": 12, "30 to 40": 12, "40 to 50": 17, "50 to 60": 18, "60 to 70": 13, "70 to 80": 4, "over 80": 3}, "percent_of_heat_by_branch": {"1": 42, "2": 32, "3": 24, "4": 1, "5": 1, "6": 1}, "modes_that_carry_the_most_heat": [{"branch": 3, "at": "q = (1/21, 1/21, 1/21)", "equivalent_wavevectors": 8, "frequency_cm-1": 13, "speed_km_per_s": 3.1, "lifetime_ps": 220, "percent_of_heat": 5.1}, {"branch": 2, "at": "q = (2/21, 0, 0)", "equivalent_wavevectors": 6, "frequency_cm-1": 8, "speed_km_per_s": 1.7, "lifetime_ps": 750, "percent_of_heat": 3.4}, {"branch": 1, "at": "q = (2/21, 0, 0)", "equivalent_wavevectors": 6, "frequency_cm-1": 8, "speed_km_per_s": 1.7, "lifetime_ps": 750, "percent_of_heat": 3.4}, {"branch": 1, "at": "q = (2/21, 2/21, 0)", "equivalent_wavevectors": 12, "frequency_cm-1": 12, "speed_km_per_s": 1.7, "lifetime_ps": 400, "percent_of_heat": 3.0}, {"branch": 1, "at": "q = (4/21, 2/21, 0)", "equivalent_wavevectors": 24, "frequency_cm-1": 18, "speed_km_per_s": 1.5, "lifetime_ps": 220, "percent_of_heat": 2.3}, {"branch": 3, "at": "q = (2/21, 2/21, 2/21)", "equivalent_wavevectors": 8, "frequency_cm-1": 26, "speed_km_per_s": 3.0, "lifetime_ps": 90, "percent_of_heat": 1.4}, {"branch": 1, "at": "q = (2/7, 2/21, 0)", "equivalent_wavevectors": 24, "frequency_cm-1": 24, "speed_km_per_s": 1.3, "lifetime_ps": 130, "percent_of_heat": 1.0}, {"branch": 1, "at": "q = (5/21, 1/7, 1/21)", "equivalent_wavevectors": 48, "frequency_cm-1": 24, "speed_km_per_s": 1.7, "lifetime_ps": 36, "percent_of_heat": 0.9}], "heat_capacity_weighted_anharmonic_linewidth_percent_of_frequency": 4.5, "that_linewidth_without_four_phonon_scattering_percent": 2.6, "cubic_forces_at_classical_thermal_displacements_percent_of_harmonic": 28, "four_phonon_percent_of_heat_carrying_phonons_scattering": 33, "tunnelling_percent_of_conductivity": 2}, "structure": {"cell": {"a": 6.502}, "sites": [["Ca", "4a", 0, 0, 0], ["Po", "4b", 0.5, 0.5, 0.5]], "relaxed_in": "r²SCAN+rVV10", "starting_structure": "a calculated one from the Materials Cloud three-dimensional crystals database, as copied in the data set Massive Atomic Diversity"}, "ground_state": {"method": "r²SCAN+rVV10", "program": "dft", "energy_above_hull_meV_per_atom": 0, "magnetic_order": "none"}, "notes_on_the_results": {"notes": ["The conductivity would be 70% higher without four-phonon scattering, and 2% lower in the relaxation-time approximation. The rise without four-phonon scattering is more than those collisions' share suggests, partly since it rests on modes with little other scattering, which are sampled coarsely.", "Our own correction for the longest sound waves, which phono3py's mesh samples poorly, gives 6% of the conductivity.", "By the fitted force constants, the lowest optical mode at Γ is 148 cm⁻¹, with 84% of its kinetic energy on Ca and 16% on Po; and the lowest mode of the waves that double the cell, at X, is 41 cm⁻¹, moving the atoms mostly across the wavevector, with 86% of its kinetic energy on Po and 14% on Ca. A mode can be low because its atoms are heavy, so these shares needn't show which atom is held most loosely.", "At 600 K its phonons are strongly damped. Heat then also shifts their frequencies, which is left out, and can change the value by a third or more.", "A separate calculation of its harmonic spectrum, by frozen waves, found no imaginary mode at its own wavevectors."]}, "run_times": {"this_property": ["Drawing of randomly displaced supercells: 1 s on 4 vCPUs (AMD EPYC).", "r²SCAN+rVV10 single point, 30 runs: from 30 s (22 atoms, 16 k-points) to 67 s (30 atoms, 20 k-points) on 16 vCPUs (AMD EPYC), summing to 20 min.", "r²SCAN+rVV10 single point, 46 runs: from 48 s (16 atoms, 12 k-points) to 3.5 min (28 atoms, 6 k-points) on 4 vCPUs, summing to 76 min.", "r²SCAN DFPT permittivity and Born charges with their ground state (2 atoms, 6×6×6 k-mesh, 6×6×6 k-mesh for the field's response in a reduced basis, 10×10×10 k-mesh for the sum of the electric susceptibility): 32 s on 4 vCPUs (AMD EPYC).", "phono3py and FourPhonon, phonon Boltzmann transport with three-phonon scattering and randomly sampled four-phonon processes, after a fit of force constants to given forces (2 atoms, 9,261 three-phonon q-points): 2.2 min on 16 vCPUs (AMD EPYC).", "Together these used 11 vCPU-hours."]}}